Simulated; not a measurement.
{"material": "A free film of antipolar orthorhombic (Pbca) Hf0.5Zr0.5O2 with (010) faces, 6 layers of cations thick, at its crystal's own lattice, bare", "series": ["A free film of Hf0.5Zr0.5O2, about 1.5 nm thick, at its crystal's own lattice, bare. What changes is the phase and its face.", "A free film of Hf0.5Zr0.5O2 with faces that come from the fluorite cube's {100}, 6 layers of cations thick, at its crystal's own lattice, bare. What changes is the phase and its face.", "A free film of a compound in the phase antipolar orthorhombic (Pbca) with (010) faces, 6 layers of cations thick, at its crystal's own lattice, bare. What changes is the compound.", "A free film of antipolar orthorhombic (Pbca) Hf0.5Zr0.5O2 with (010) faces, at its crystal's own lattice, bare. What changes is the thickness.", "A free film of antipolar orthorhombic (Pbca) Hf0.5Zr0.5O2 with (010) faces, 6 layers of cations thick, bare. What changes is the strain.", "A free film of antipolar orthorhombic (Pbca) Hf0.5Zr0.5O2 with (010) faces, 6 layers of cations thick, at its crystal's own lattice, with both faces ended alike. What changes is the ending."], "method": "Plane-wave PAW DFT in VASP 6.6.1, with static nuclei and a 600 eV cutoff, on a neutral periodic film of Zr12Hf12O48 with 14 Å of vacuum and a dipole correction. It was cut from the crystal's r²SCAN+rVV10 structure (indexed on a cell of 10.023, 5.238 and 5.063 Å at 90.0°, 90.0° and 90.0°), with a face of 5.063 × 10.023 Å at 90.0°. Hf and Zr fill alternate planes, which cross the film. Energies are on a 2×1 k-mesh that is shifted off Γ. Levels are on a 2×2 one with Γ, which can miss a band's edge, and so are HSE06's energies, as differences from r²SCAN+rVV10's. One-shot HSE06 is HSE06's energy and levels on r²SCAN+rVV10's orbitals, without self-consistency. There is no vibrational energy, substrate or electrode. The learned potential PET-MAD, with an electrostatic term of ours, relaxed 2220 arrangements of a face on 5 cuts of the crystal, with the inside held, and then 86 whole films. It also relaxed 18 starts made from the forms that like films take at another thickness or strain, in a smaller cell or in a like compound, or from its own with Hf and Zr exchanged. With steps from PET-MAD, r²SCAN+rVV10 relaxed 4 structures, and this is the lowest that keeps the phase. The others ended +0.01, +0.13 and -0.37 eV from it. No larger cell was searched, and no other phase unless this film or a like one fell into it. Every atom was free, with no symmetry. The other functionals' values are single points on that structure and on its crystal's. By our own marks, a film keeps its phase if at most a twentieth of its middle layers' bonds break, as few are new, and as vectors they lie within 0.35 Å of the crystal's on average. A bond that moves by over 1.2 Å counts as broken.", "known_errors": ["r²SCAN+rVV10's bare surface energies, as means over Wulff shapes, against 17 measured on oxides, nearly all by calorimetry on powders: 28% off on average (our mark is 25%), and 7 are too large in size; the changes between them are 79% off (mark 50%), and 37 of 49 go the right way. This missed our marks. The measurements disagree too: monoclinic ZrO2 has 3.45 J/m² by its heat of solution (Radha et al., 2009), and 1.93 by that of adsorbing water (Drazin and Castro, 2015).", "r²SCAN+rVV10's shifts of the outer atoms, against 18 from diffraction on TiO2, Al2O3, MgO and ZnO: 64% off on average (our mark is 40%), and 12 are too large in size; 16 of 18 have the right sign. This missed our marks.", "The crystals' ionisation energies in HSE06, one-shot or self-consistent, against 9 from photoemission on oxides and GaN: 7% off on average (our mark is 10%), and 3 are too large in size; the changes between them are 71% off (mark 50%), and 24 of 27 go the right way. This missed our marks.", "A search with twice the effort, from another seed, found a lower form, by over 0.02 J/m², in 0 of 40 bare films that keep their phase. The largest gain was 0.00 J/m², or 0% of their mean surface energy.", "The records give the forms so found, but a film with no such start may have missed as much.", "In PBEsol, Quantum ESPRESSO's energies for each area differ from VASP's by 1.1% on average, in 82 of our bare films.", "On average over the 306 of our bare Hf0.5Zr0.5O2 films that had both, one-shot HSE06 differs from self-consistent HSE06 by 0.2% in the energy for each area, +0.05 eV (+0.6%) in the ionisation energy and +0.13 eV (+2.4%) in the gap."], "doubts": ["Some of these results are doubtful; see the notes after them."], "thickness_at_the_crystal's_density_nm": 1.57, "r²SCAN+rVV10_phase": "Of the 84 bonds that its middle has as cut, it has broken 0, and it has made 0 new. As vectors they lie 0.05 Å from the crystal's. The coordination there is 6.8. So it keeps its phase. It is only metastable, as another film that was found lies 0.37 eV a cell (15 meV per cation) lower in r²SCAN+rVV10, at the same lattice. Of the 84 bonds that that one's middle has as cut, it has broken 8, and it has made 4 new. As vectors they lie 0.61 Å from the crystal's. The coordination there is 6.9. So it has left its phase, as it was cut. Of the compound's crystals that we calculated, each turned and strained to fit, the nearest to its middle is antipolar orthorhombic (Pbca), with the atoms a root-mean-square 0.45 Å off, and the next is polar orthorhombic (Pca2₁), at 0.54 Å. That is no close fit.", "energies": {"about": "The film's energy over that of its crystal, for the area of its two faces, so it's their mean.", "surface_energy_J_per_m2": {"r²SCAN+rVV10": 2.09, "r²SCAN": 1.826, "PBEsol": 1.698, "LDA": 1.932, "one-shot HSE06": 1.659, "spread_as_percent_of_the_main_value": 21}, "the_compound's_usual_phase": "monoclinic (P2₁/c)", "the_film's_energy_over_that_phase's_crystal_meV_per_cation": {"r²SCAN+rVV10": 573.3, "r²SCAN": 522.8, "PBEsol": 489.0, "LDA": 536.7, "one-shot HSE06": 492.8}, "its_own_crystal's_part_of_that_meV_per_cation": {"r²SCAN+rVV10": 21.6, "r²SCAN": 40.9, "PBEsol": 40.9, "LDA": 26.8, "one-shot HSE06": 54.8}}, "r²SCAN+rVV10_stress": {"about": "The film's stress beyond its crystal's, as the mean of its two faces. It's positive where a face would shrink, and x is along the cell's first axis.", "surface_stress_N_per_m": {"xx": -1.04, "yy": -2.95, "xy": 0.0}}, "levels_eV": {"the_top's_vacuum_over_the_bottom's": {"r²SCAN+rVV10": -0.9, "r²SCAN": -0.9, "PBEsol": -0.81, "LDA": -0.82}, "about_the_edges": "Against the vacuum beside each face. The film's own edges are its last filled and first empty levels, wherever in the film they lie. The crystal's edges are those of the bulk, placed by the mean potential at the middle layers' cations, so they leave out surface states and confinement.", "the_film's_own_edges": {"r²SCAN+rVV10": {"top": {"ionisation_energy": 7.41, "electron_affinity": 3.89}, "bottom": {"ionisation_energy": 8.31, "electron_affinity": 4.79}, "gap": 3.53}, "one-shot HSE06": {"top": {"ionisation_energy": 8.18, "electron_affinity": 3.44}, "bottom": {"ionisation_energy": 9.08, "electron_affinity": 4.34}, "gap": 4.74}}, "the_crystal's_edges": {"r²SCAN+rVV10": {"top": {"ionisation_energy": 8.21, "electron_affinity": 3.73}, "bottom": {"ionisation_energy": 9.11, "electron_affinity": 4.63}, "gap": 4.48}, "one-shot HSE06": {"top": {"ionisation_energy": 8.96, "electron_affinity": 3.26}, "bottom": {"ionisation_energy": 9.86, "electron_affinity": 4.16}, "gap": 5.7}}}, "r²SCAN+rVV10_structure": {"about": "Coordinations are Hoppe's effective ones, with their weighted bond lengths. An anion's charge is Bader's, with its hydrogens'. A face's anions are those down to 1.2 Å under its outer layer of cations.", "space_group_within_0.05_A": "Pc", "its_cut_leaves_two_like_faces": true, "the_crystal": {"coordination": 6.9, "bond_A": 2.141, "bader_charge_e": 2.67, "anions": ["8 O on 3 cations at 2.11 Å, -1.33 e", "8 O on 4 cations at 2.18 Å, -1.34 e"]}, "layers_of_cations_from_the_top": {"coordination": [5.0, 6.8, 6.8, 6.9, 6.7, 5.1], "bond_A": [2.062, 2.132, 2.14, 2.14, 2.134, 2.05], "bader_charge_e": [2.58, 2.66, 2.67, 2.67, 2.66, 2.58]}, "spacings_between_them_A": [2.553, 2.639, 2.618, 2.632, 2.516], "their_changes_from_the_crystal's_percent": [-2.5, 0.7, -0.1, 0.5, -3.9], "each_face's_anions_and_any_foreign_ones_inside": {"top": ["4 O on 2 cations at 1.98 Å, -1.24 e", "2 O on 3 cations at 2.14 Å, -1.34 e"], "bottom": ["4 O on 2 cations at 1.96 Å, -1.21 e", "2 O on 3 cations at 2.09 Å, -1.32 e", "2 O on 4 cations at 2.26 Å, -1.38 e"]}, "cell_A": [[5.063, 0.0, 0.0], [0.0, 10.023, 0.0], [0.0, 0.0, 29.2]], "fractional_positions": {"O": "0.0339 0.9993 0.7605; 0.4666 0.4991 0.7605; 0.9355 0.2849 0.7509; 0.5646 0.7850 0.7509; 0.0762 0.7118 0.7042; 0.4237 0.2119 0.7041; 0.9801 0.4833 0.6807; 0.5196 0.9833 0.6807; 0.0201 0.9812 0.6746; 0.4796 0.4813 0.6746; 0.9216 0.2212 0.6591; 0.5781 0.7212 0.6590; 0.1159 0.7888 0.6106; 0.3835 0.2888 0.6106; 0.9888 0.5223 0.5924; 0.5107 0.0223 0.5924; 0.0156 0.0279 0.5866; 0.4838 0.5279 0.5866; 0.6241 0.7923 0.5669; 0.8752 0.2923 0.5669; 0.1263 0.7128 0.5214; 0.3728 0.2128 0.5214; 0.0015 0.9767 0.5017; 0.4976 0.4767 0.5017; 0.4978 0.9780 0.4976; 0.0013 0.4780 0.4976; 0.6237 0.7102 0.4772; 0.8753 0.2102 0.4772; 0.1289 0.7864 0.4300; 0.3699 0.2864 0.4300; 0.9949 0.5256 0.4111; 0.5039 0.0256 0.4110; 0.0082 0.0233 0.4099; 0.4906 0.5233 0.4099; 0.6239 0.7903 0.3881; 0.8747 0.2902 0.3881; 0.4250 0.2349 0.3341; 0.0735 0.7349 0.3341; 0.0217 0.9832 0.3281; 0.4768 0.4832 0.3281; 0.9822 0.4811 0.3145; 0.5163 0.9811 0.3144; 0.5681 0.7155 0.2999; 0.9303 0.2155 0.2999; 0.0234 0.7130 0.2421; 0.4750 0.2130 0.2420; 0.0173 0.9889 0.2396; 0.4808 0.4889 0.2395", "Hf": "0.2457 0.3795 0.7242; 0.2543 0.8794 0.7241; 0.2709 0.1153 0.6410; 0.2287 0.6153 0.6410; 0.2447 0.3858 0.5507; 0.2546 0.8858 0.5507; 0.2522 0.6149 0.4612; 0.2468 0.1149 0.4612; 0.2317 0.3849 0.3722; 0.2670 0.8849 0.3722; 0.2600 0.6025 0.2779; 0.2383 0.1025 0.2779", "Zr": "0.8133 0.1221 0.7203; 0.6866 0.6222 0.7203; 0.7432 0.3855 0.6286; 0.7563 0.8856 0.6286; 0.7528 0.1173 0.5381; 0.7464 0.6173 0.5381; 0.7423 0.3854 0.4484; 0.7565 0.8854 0.4484; 0.7451 0.6146 0.3571; 0.7535 0.1146 0.3571; 0.8544 0.8513 0.2790; 0.6440 0.3513 0.2790"}}, "notes_on_the_results": {"doubts": ["No barrier towards the lower film was calculated, so this one may only rest on a shoulder on the way there."]}, "run_times": ["a crystal's r²SCAN+rVV10 relaxation in VASP, with steps from PET-MAD, 5 runs (12 to 24 atoms): 246 to 776 s each on 16 vCPUs (AMD EPYC, Intel Xeon).", "a search of the faces with the learned potential PET-MAD, 6 runs (72 atoms): 245 to 826 s each on 16 vCPUs (AMD EPYC, Intel Xeon).", "a film's r²SCAN+rVV10 relaxation in VASP, with steps from PET-MAD, 4 runs (72 atoms): 676 to 2,126 s each on 16 vCPUs (AMD EPYC, Intel Xeon).", "relaxations with the learned potential PET-MAD, 3 runs (72 atoms): 44 to 53 s each on 8 vCPUs (AMD EPYC, Intel Xeon).", "a film's single points in VASP, in r²SCAN+rVV10, r²SCAN, PBEsol and the LDA, with Bader's charges by critic2 (72 atoms): 1,396 s on 16 vCPUs (Intel Xeon).", "a film's one-shot HSE06 single point in VASP, after one in r²SCAN+rVV10 (72 atoms): 925 s on 32 vCPUs (AMD EPYC).", "a crystal's single points in VASP, in r²SCAN+rVV10, r²SCAN, PBEsol and the LDA, with Bader's charges by critic2 (24 atoms): 326 s on 8 vCPUs (Intel Xeon).", "a crystal's one-shot HSE06 single point in VASP, after one in r²SCAN+rVV10, 2 runs (24 atoms): 231 to 281 s each on 16 vCPUs (Intel Xeon).", "a crystal's single points in VASP, in r²SCAN+rVV10, r²SCAN, PBEsol and the LDA, with Bader's charges by critic2, 2 runs (12 to 24 atoms): 322 to 505 s each on 16 vCPUs (AMD EPYC).", "a crystal's one-shot HSE06 single point in VASP, after one in r²SCAN+rVV10 (12 atoms): 210 s on 8 vCPUs (AMD EPYC)."]}